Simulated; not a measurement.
{"formula": "KAgPuBr5", "space_group": "C2/c", "property": "magnetic ordering temperature, exchange couplings and magnons", "method": {"name": "r²SCAN+U (U = 1 eV on Pu) fit to collinear orders' energies, with a classical Monte Carlo", "program": "The DFT code and UppASD 6.0.2", "known_error": "Our tests had too few crystals with such spins to give its error."}, "notes": ["These values belong to the calculated collinear order, which may well not be the real one, and another order would have others.", "The couplings are from the energies of collinear orders, with the relaxed crystal held. 14 runs were made, in cells of up to 32 atoms. The k-meshes have 8 to 18 points.", "The Curie–Weiss temperature is much rougher than an ordering temperature, and can have the wrong sign where couplings compete.", "With the same couplings, quantum spins S would have mean-field and Curie–Weiss temperatures (S + 1)/S times as large as these classical ones.", "With a U the couplings and magnons may still be too strong. Classical spins order too low, which can hide that in the temperature.", "The remaining notes are on the crystal's structure and ground state.", "With spin–orbit coupling a gap in r²SCAN+U is usually too narrow, so it needn't be nearer the real one than the gap without.", "r²SCAN+U can choose the wrong magnetic order, or give one to a crystal that really has none."], "caution": "Some of these results are doubtful; see the notes after them.", "values": {"curie_temperature_K": null}, "structure": {"cell": {"a": 9.298, "b": 12.724, "c": 10.664, "beta": 112.11}, "sites": [["K", "4e", 0, 0.3618, 0.25], ["Ag", "4e", 0, 0.6872, 0.25], ["Pu", "4a", 0, 0, 0], ["Br", "4e", 0, 0.0939, 0.25], ["Br", "8f", 0.1313, 0.1992, 0.6115], ["Br", "8f", 0.1867, 0.4367, 0.9536]], "relaxed_in": "r²SCAN+U (U = 1 eV on Pu)", "starting_structure": "a calculated one from the Alexandria database"}, "ground_state": {"method": "r²SCAN+U", "program": "dft", "energy_above_hull_meV_per_atom": 40, "magnetic_order": "ferromagnetic", "kind_of_order_is_decided_in_this_method": false}, "notes_on_the_results": {"notes": ["Because of the f moments of Pu, none of the figures below is given as a value.", "They are fitted to E = −Σ J e·e over pairs of unit vectors, so a positive J favours parallel spins. There are 6 couplings, out to 9.3 Å, which take in those of longer bonds. Of the couplings, 2 are too small to tell from none, and taken as none. The fit misses the energies by 0.01 meV per spin, where those energies span 1.7 meV per spin. The spins are Pu 5.0 μB, by the orders' net moments. Spin–orbit coupling is left out, and the functional describes the f moments of Pu badly, so what follows may be far from the truth. One of the orders lies 0.06 meV per spin below the calculated order.", "The chief couplings in meV, each with the first atom's number of such neighbours: Pu–Pu +0.83 (2 at 5.33 Å), −0.01 (4 at 8.48 Å), +0.01 (2 at 8.81 Å), +0.01 (2 at 9.30 Å).", "All of one atom's couplings add up to: Pu +1.64 meV.", "Cooled in UppASD, the model ends in another collinear order, 0.06 meV per spin below this order. That gain is 6.6% of the cooled state's energy. In that state the Pu–Pu pairs at 8.48 Å that are parallel in this order have a mean cosine of −1.00.", "In a classical Monte Carlo (UppASD) the cooled state orders at 2.2 K, against 6.8 K in mean field. That state isn't the collinear order that was calculated. The Curie–Weiss temperature is +6.3 K for these classical spins.", "The remaining notes are on the crystal's structure and ground state.", "The ground state's moments on plutonium are the spins alone, without the orbital moments that spin–orbit coupling brings. The real moments on plutonium, and their order, may be quite different, or they may vanish.", "The magnetic order is undecided, since the lowest states are too close to rank with confidence."]}, "run_times": {"this_property": ["r²SCAN+U single point, 13 runs (spin-polarised): from 53 s to 3.3 min (both of those: 32 atoms, 12 k-points) on 16 vCPUs (Intel Xeon), summing to 21 min.", "r²SCAN+U single point (16 atoms, 18 k-points, spin-polarised): 2.6 min on 4 vCPUs (Intel Xeon).", "UppASD, classical Heisenberg Monte Carlo temperature scan with the model's ground state (2 spins and 10 couplings per cell, supercells of some thousands of spins): 42 s on 16 vCPUs (AMD EPYC).", "Together these used 5.9 vCPU-hours."]}}